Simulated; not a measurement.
{"formula": "Sb2Te3", "space_group": "R-3m", "property": "barrier to an ion's migration", "of": {"ion": "Te", "charge": -2, "mechanism": "vacancy", "path": "the easiest"}, "method": {"name": "HSE06 in a supercell, on paths from nudged elastic bands in the learned potential PET-MAD", "program": "The DFT code, with UPET 0.3.1 and ASE 3.30 for the paths", "known_error": "In our tests on 21 barriers of charged defects in insulators, nearly all of them vacancies, HSE06 missed the measured one by 0.16 eV on average and was too low in 17, where r²SCAN missed by 0.13 eV."}, "notes": ["The barrier is the least energy, above the lowest form of one isolated vacancy, at which the hops that were found join into an endless path. The energy to make the vacancy, its binding to other defects, and zero-point motion are left out.", "The potential's own values come from structures that the learned potential PET-MAD relaxed and DFT didn't. The potential was trained on r²SCAN, and has no notion of charge.", "HSE06 samples the supercell's whole zone with a mesh of 4 k-points.", "An element's sites are numbered in the order in which the structure lists them.", "Fixed settings of the search for hops, unless a run says otherwise: BFGS relaxes the defect's forms to 0.015 eV/Å or for 150 steps, whichever comes first. A band starts with 5 to 9 images between its ends, and has springs of 1 eV/Å² and the improved tangent. FIRE moves it to 0.3 eV/Å or for 25 steps, and then, with its top image climbing and looser limits for the others, to 0.04 eV/Å or for 80 steps. A band that passes a resting place is split there. A top image that hasn't settled is then moved on its own, by BFGS. A hop is given up if its ends relax to other places, if over 0.12 eV/Å is left on its top image, or if an atom jumps over 2.2 Å between images. In a larger cell BFGS relaxes each form and saddle to 0.01 eV/Å or for 110 steps, with a saddle kept from moving along its band. Any band still running 120 minutes into the search is stopped, and so is any relaxation at 180 minutes.", "Fixed settings of DFT's correction of a hop: it takes up to 10 quasi-Newton steps, which start from the potential's force constants and move no atom over 0.2 Å. They end once the next is predicted to change the energy by under 0.02 eV, or 0.06 after the last that is allowed, and that change is added. A saddle whose first forces reach 0.15 eV/Å (rms) is also tested by a step off it, if any step is left. HSE06 takes its own such steps after the semilocal functional's, from that one's geometry and force constants wherever it has settled the cell.", "The values leave out spin–orbit coupling.", "The remaining notes are on the crystal's structure and ground state.", "The ground state's two gaps alone don't show whether spin–orbit coupling has inverted the bands.", "Without spin–orbit coupling, a narrow gap in r²SCAN+rVV10 of a compound of Sb, Te, Hg or Tl can be too wide as well as too narrow.", "With spin–orbit coupling a gap in r²SCAN+rVV10 is usually too narrow, unless the bands are inverted, so it needn't be nearer the real one than the gap without."], "caution": "Some of these results are doubtful; see the notes after them.", "values": {"barrier_eV": 0.59, "path_crosses_the_crystal": "in the ab plane", "hops_calculated_in_DFT": [{"between": "Te2 and Te2", "length_Å": 3.88, "saddle_above_the_lowest_form_eV": 0.59}], "energy_above_the_lowest_form_eV": {"Te2": 0.0, "Te1": 0.03}, "neighbours_of_the_moving_ion": {"at_the_limiting_saddle": "2 Sb at 2.83 Å and 4 Te at 3.65 to 3.97 Å", "nearest_other_atom_there": "Sb at 4.21 Å", "nearest_Sb_there_had_they_not_moved": "3.58 to 3.65 Å", "nearest_Sb_when_it_is_on_its_lattice_site": "3 at 3.00 Å"}, "by_the_learned_potential_alone": {"barrier_without_size_correction_eV": 1.06, "energies_along_the_limiting_hop_without_size_correction_eV": [0.05, 0.52, 1.03, 1.06, 0.97, 0.57, 0.26, 0.09, 0.04], "limiting_hop_bows_by_Å": 0.2}}, "structure": {"cell": {"a": 4.284, "c": 31}, "sites": [["Sb", "6c", 0, 0, 0.3971], ["Te", "3a", 0, 0, 0], ["Te", "6c", 0, 0, 0.2148]], "relaxed_in": "r²SCAN+rVV10", "starting_structure": "a measured one from the Crystallography Open Database"}, "ground_state": {"method": "r²SCAN+rVV10", "program": "dft", "energy_above_hull_meV_per_atom": 0, "magnetic_order": "none"}, "notes_on_the_results": {"notes": ["The supercell has 80 atoms and repeats every 14.3 Å, with the crystal's lattice held. The vacancy is made by removing Te²⁻, against a uniform background charge, so no polaron goes with it. The lattice is r²SCAN+rVV10's, and HSE06's own could give another barrier. Nothing is added to HSE06 for the dispersion forces that the ground state's method has. The potential has no notion of charge, so its own energies may be those of another charge.", "As the potential relaxes it in this supercell, without DFT, the vacancy is lowest at Te1. It is 0.05 eV higher at Te2.", "The barrier isn't corrected for the strain between the defect and its periodic copies, which is often worth 0.1 eV. The potential's correction, from a cell of 320 atoms (22.3 Å), wasn't applied, since the potential is too far from HSE06 here.", "For comparison, r²SCAN+rVV10 by the DFT code puts the limiting saddle 0.73 eV above the same form of the vacancy, in the same supercell, where HSE06 has 0.60.", "On the vacancy as r²SCAN+rVV10 had relaxed it, HSE06 found forces of 0.15 eV/Å (rms), and took 2 steps, which moved atoms by up to 0.12 Å. On the saddle as r²SCAN+rVV10 had relaxed it, HSE06 found forces of 0.14 eV/Å (rms), and took 2 steps, which moved atoms by up to 0.12 Å.", "HSE06's barrier was sought only for the easiest path. In the semilocal functional, the easiest path takes 0.80 eV, and joining hops into one network in all three directions takes 1.42 eV without a size correction, by a calculation that rests partly on structures which only the potential relaxed.", "To the potential this lattice is squeezed, with a mean pressure of 0.9 GPa, which can shift its own values.", "In the supercell the potential has 1.06 eV for the saddle that limits its own easiest path, and on the same structures, with no atom moved, a second potential, PET-OMat, has 0.86 eV.", "The search follows a limited number of forms and hops, and can miss a lower path. Of 6 candidate hops, all were followed to a saddle.", "The remaining notes are on the crystal's structure and ground state.", "Learned potentials relaxed some other structures of this formula and put them higher, and DFT didn't calculate them, so one may still be lower."]}, "run_times": {"this_property": ["HSE06 single point (5 atoms, 50 k-points): 13 s on 16 vCPUs (AMD EPYC).", "HSE06 single point, 8 runs (79 atoms, 4 k-points, charged cell): 42 min to 4.3 h each on 32 vCPUs (AMD EPYC), summing to 15 h.", "r²SCAN+rVV10 single point (5 atoms, 50 k-points): 5 s on 4 vCPUs (AMD EPYC).", "r²SCAN+rVV10 single point, 8 runs (79 atoms, 4 k-points, charged cell): 45 s to 6.8 min each on 16 vCPUs, summing to 19 min.", "The learned potential PET-MAD, relaxations and nudged elastic bands for a vacancy's hops (79 atoms, at least 6 paths, minima and saddles relaxed again with 319 atoms): 7.2 min on 16 vCPUs (Intel Xeon).", "The learned potential PET-MAD, finite-difference Hessian to precondition DFT's steps, 3 runs (79 atoms): 1.8 to 1.9 min each on 4 vCPUs (AMD EPYC), summing to 5.6 min.", "Together these used 484 vCPU-hours."]}}